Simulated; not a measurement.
{"material": "GaN with Mg on 8.33% of the cation sites and Zr on 8.33% of the cation sites, as a (0001) film at -2% biaxial strain", "series": ["GaN with 4 Mg on cation sites and 4 X on cation sites, in a cell of 48 formula units, as a film at -2% strain: the element X changes", "GaN with 4 Mg on cation sites and 4 Zr on cation sites, in a cell of 48 formula units, as a film: the strain changes", "GaN with 4 X on cation sites and 4 Zr on cation sites, in a cell of 48 formula units, as a film at -2% strain: the element X changes", "GaN with n Mg on cation sites and n Zr on cation sites, in a cell of 48 formula units, as a film at -2% strain: the number n changes"], "method": "Plane-wave PAW DFT in our DFT code, with static nuclei, in a neutral periodic cell of 48 formula units, Ga40Mg4Zr4N48. Structures were searched with the learned potential PET-MAD, which also proposed the steps, and relaxed on r²SCAN+rVV10's forces at the k-point (¼, ¼, ¼). Values in r²SCAN, PBEsol and LDA are each relaxed again in that functional, on its own lattice, and HSE06's are single points on the r²SCAN+rVV10 structures. Energies, gaps and charges are taken on four k-points that include Γ, after a search for lower electronic states, which also tries spin in the main method, and in the others if the gap is narrow. A gap is between the last filled and the first empty level there, a defect's included. The smooth cutoff is centred at 570 eV, or 510 eV in HSE06. The film is a bulk cell with no surfaces, whose plane is held at this strain from the same composition's stress-free wurtzite phase (positive is tensile). Its height is free. The cations are in one fixed quasi-random arrangement. Coordinations are Hoppe's effective ones, with their weighted bond lengths. The layered structure is the wurtzite's own cell, relaxed with each column's mean buckling held at zero, so it needn't be a minimum. Two cells' levels are lined up by the mean electrostatic potential at their N atoms. There is no vibrational, surface or interface energy.", "known_errors": ["The checks against measurements give mean differences, for r²SCAN+rVV10 unless another method is named. Our marks were set beforehand. A value's is in brackets, and changes between compositions or stresses have to be within 50% of their size, with 80% going the right way.", "The lattice constant a, against AlScN and GaScN films: 0.8% off on 13 values (mark 1%); the changes are 31% off; 9 of 9 go the right way. This met our marks.", "The ratio c/a, against AlScN, AlBN, GaScN and ZnMgO films: 0.9% off on 20 values (mark 1.5%); the changes are 33% off; 12 of 12 go the right way. This met our marks.", "The HSE06 gap, against AlScN, AlBN, AlYN and ZnMgO films: 12% off on 13 values (mark 10%); the changes are 39% off; 7 of 8 go the right way. This missed our marks.", "The dopant's share past which rock salt is lower than wurtzite, against where it first appears in films: 33% off on 4 values (mark 25%). This missed our marks. It's 49% against 35 to 40% in AlScN, 37% against 58% in ZnMgO, and 19% against 30% in AlCrN.", "Other dopants weren't checked, nor the effects of vacancies or strain.", "VASP's r²SCAN+rVV10 differs by 1% on 7 energies (of 339 meV per formula unit on average).", "In undoped crystals, on 33 energies (of 350 meV per formula unit on average), the differences from the RPA are 3% for r²SCAN+rVV10, 5% for r²SCAN, 9% for PBEsol, 6% for LDA and 4% for HSE06.", "A doped cell's stress-free phases are searched twice, the second time harder. So a lower form may remain.", "Another quasi-random arrangement of the dopants changed 36 energies between phases by 5% on average, and 27 meV per formula unit at most."], "energy_over_the_wurtzite_phase_meV_per_formula_unit": {"layered hexagonal (held flat)": {"r²SCAN+rVV10": 543.4, "r²SCAN": 530.5, "PBEsol": 516.3, "LDA": 543.5, "HSE06": 537.9, "methods_agree_on_the_sign": "yes"}}, "lowest_of_these": {"r²SCAN+rVV10": "wurtzite", "r²SCAN": "wurtzite", "PBEsol": "wurtzite", "LDA": "wurtzite", "HSE06": "wurtzite"}, "changes": {"from": "GaN with Mg on 8.33% of the cation sites and Zr on 8.33% of the cation sites, as a (0001) film at 0% biaxial strain", "the layered hexagonal (held flat) phase's energy over the wurtzite phase's, in meV per formula unit": {"r²SCAN+rVV10": 109.5, "r²SCAN": 100.1, "PBEsol": 104.3, "LDA": 112.3, "HSE06": 102.8, "methods_agree_on_the_sign": "yes"}, "the wurtzite phase's gap, in eV": {"r²SCAN+rVV10": 0.03, "r²SCAN": 0.04, "PBEsol": 0.03, "LDA": 0.01, "HSE06": 0.04, "methods_agree_on_the_sign": "too close to tell"}, "the wurtzite phase's last filled and first empty levels, in eV": {"HSE06": [0.07, 0.11]}}, "phases": {"wurtzite": {"search": "PET-MAD relaxed 17 starts, of which 17 kept this phase, and r²SCAN+rVV10 refined 1.", "r²SCAN+rVV10": {"a_A": 3.168, "c_A": 5.261, "c_over_a": 1.661, "mean_u": 0.3743, "least_and_most_buckling_of_a_column_A": [0.51, 0.71], "volume_per_cation_site_A3": 22.86, "by_element": {"Ga": {"coordination": 4.0, "bond_A": 1.932, "bader_charge_e": 1.66}, "Mg": {"coordination": 4.0, "bond_A": 2.033, "bader_charge_e": 1.69}, "Zr": {"coordination": 4.0, "bond_A": 2.045, "bader_charge_e": 2.28}, "N": {"coordination": 3.9, "bond_A": 1.947, "bader_charge_e": -1.72}}, "mean_stress_in_the_plane_GPa": -8.2}, "r²SCAN": {"a_A": 3.174, "c_A": 5.271}, "PBEsol": {"a_A": 3.172, "c_A": 5.271}, "LDA": {"a_A": 3.143, "c_A": 5.225}, "gap_eV": {"r²SCAN+rVV10": 2.32, "r²SCAN": 2.33, "PBEsol": 1.85, "LDA": 2.03, "HSE06": 3.17}}, "layered hexagonal (held flat)": {"r²SCAN+rVV10": {"a_A": 3.168, "c_A": 5.207, "c_over_a": 1.644, "mean_u": 0.5, "least_and_most_buckling_of_a_column_A": [0.0, 0.0], "volume_per_cation_site_A3": 22.62, "by_element": {"Ga": {"coordination": 3.1, "bond_A": 1.828, "bader_charge_e": 1.68}, "Mg": {"coordination": 3.4, "bond_A": 1.958, "bader_charge_e": 1.7}, "Zr": {"coordination": 3.8, "bond_A": 2.008, "bader_charge_e": 2.32}, "N": {"coordination": 3.1, "bond_A": 1.847, "bader_charge_e": -1.73}}, "mean_stress_in_the_plane_GPa": -28.0}, "r²SCAN": {"a_A": 3.174, "c_A": 5.289}, "PBEsol": {"a_A": 3.172, "c_A": 5.234}, "LDA": {"a_A": 3.143, "c_A": 5.171}, "gap_eV": {"r²SCAN+rVV10": 2.22, "r²SCAN": 2.18, "PBEsol": 1.72, "LDA": 1.93, "HSE06": 3.02}, "last_filled_and_first_empty_levels'_shifts_from_the_wurtzite_phase_eV": {"HSE06": [0.2, 0.06]}}}, "r²SCAN+rVV10_structure_of_the_wurtzite_phase": {"cell_A": [[9.503, 0.0, 0.0], [0.0, 10.973, 0.0], [0.0, 0.0, 10.522]], "fractional_positions": {"Ga": "0.9986 0.9995 0.9973; 0.1664 0.2468 0.9978; 0.0019 0.1621 0.2508; 0.1649 0.4085 0.2494; 0.0000 0.9987 0.5012; 0.1652 0.2440 0.5018; 0.0000 0.1655 0.7495; 0.1661 0.4133 0.7513; 0.0039 0.5018 0.9943; 0.1612 0.7549 0.9940; 0.0006 0.6715 0.2540; 0.1635 0.9245 0.2521; 0.9974 0.5007 0.5078; 0.1620 0.7580 0.5046; 0.0013 0.6683 0.7483; 0.1667 0.9188 0.7490; 0.3338 0.9999 0.9969; 0.5017 0.2482 0.9983; 0.3323 0.1671 0.2501; 0.5008 0.4046 0.2499; 0.5017 0.2424 0.5024; 0.3349 0.1636 0.7492; 0.3332 0.4940 0.9987; 0.4999 0.7551 0.9890; 0.5007 0.9288 0.2540; 0.5021 0.7583 0.5092; 0.4982 0.9191 0.7494; 0.8319 0.2460 0.9924; 0.6660 0.1599 0.2520; 0.6681 0.9982 0.5018; 0.8335 0.2453 0.5061; 0.6646 0.1657 0.7495; 0.8336 0.4163 0.7524; 0.6634 0.4991 0.9905; 0.8370 0.7533 0.9924; 0.8354 0.9232 0.2520; 0.6709 0.4984 0.5122; 0.8364 0.7526 0.5069; 0.6677 0.6686 0.7488; 0.8348 0.9180 0.7506", "Mg": "0.3331 0.0021 0.5000; 0.5003 0.4119 0.7532; 0.3314 0.6686 0.7586; 0.6669 0.0003 0.9974", "Zr": "0.3273 0.6707 0.2329; 0.3332 0.4977 0.4997; 0.8371 0.4121 0.2485; 0.6686 0.6743 0.2518", "N": "0.9991 0.0018 0.1843; 0.1635 0.2471 0.1844; 0.9979 0.1653 0.4361; 0.1533 0.4117 0.4339; 0.9992 0.0018 0.6855; 0.1657 0.2482 0.6870; 0.0003 0.1662 0.9352; 0.1661 0.4138 0.9378; 0.0100 0.5067 0.1831; 0.1520 0.7609 0.1820; 0.9990 0.6645 0.4382; 0.1589 0.9161 0.4327; 0.0005 0.4994 0.6909; 0.1603 0.7544 0.6859; 0.0005 0.6656 0.9344; 0.1654 0.9190 0.9366; 0.3315 0.0016 0.1861; 0.5027 0.2436 0.1862; 0.3324 0.1767 0.4316; 0.5146 0.4117 0.4348; 0.3314 0.9995 0.6924; 0.4997 0.2414 0.6829; 0.3332 0.1675 0.9376; 0.4984 0.4155 0.9466; 0.3335 0.4866 0.1928; 0.5018 0.7643 0.1793; 0.3334 0.6770 0.4323; 0.5077 0.9150 0.4350; 0.3259 0.4970 0.6869; 0.5053 0.7527 0.6892; 0.3300 0.6643 0.9614; 0.4933 0.9158 0.9328; 0.6690 0.9988 0.1920; 0.8339 0.2400 0.1820; 0.6701 0.1652 0.4372; 0.8343 0.4148 0.4445; 0.6691 0.9995 0.6868; 0.8341 0.2505 0.6892; 0.6661 0.1733 0.9320; 0.8356 0.4174 0.9420; 0.6598 0.4989 0.1827; 0.8427 0.7559 0.1822; 0.6682 0.6650 0.4470; 0.8346 0.9149 0.4375; 0.6734 0.5028 0.6919; 0.8351 0.7509 0.6890; 0.6679 0.6675 0.9391; 0.8404 0.9144 0.9328"}}, "run_times": ["one phase's search with PET-MAD, and its r²SCAN+rVV10 relaxations in our DFT code, 2 runs (96 atoms): 169 to 223 s each on 8 vCPUs (AMD EPYC).", "one phase's r²SCAN+rVV10 relaxations in our DFT code as a clamped film, with starts and steps from PET-MAD (96 atoms): 163 s on 8 vCPUs (Intel Xeon).", "one route's r²SCAN+rVV10 relaxations and elastic bands in our DFT code, with starts and steps from PET-MAD (96 atoms): 1,037 s on 8 vCPUs (AMD EPYC 9755).", "r²SCAN+rVV10 single points in our DFT code, with a search for lower electronic states and Bader charges (96 atoms): 667 s on 8 vCPUs (AMD EPYC 9755).", "the phases, bands and saddle relaxed again in r²SCAN, in our DFT code, with steps from PET-MAD (96 atoms): 797 s on 8 vCPUs (AMD EPYC 9755).", "r²SCAN single points in our DFT code, with a search for lower electronic states (96 atoms): 331 s on 8 vCPUs (AMD EPYC 9755).", "the phases, bands and saddle relaxed again in PBEsol, in our DFT code, with steps from PET-MAD (96 atoms): 805 s on 8 vCPUs (AMD EPYC 9755).", "PBEsol single points in our DFT code, with a search for lower electronic states (96 atoms): 83 s on 8 vCPUs (AMD EPYC 9755).", "the phases, bands and saddle relaxed again in LDA, in our DFT code, with steps from PET-MAD (96 atoms): 623 s on 8 vCPUs (AMD EPYC 9755).", "LDA single points in our DFT code, with a search for lower electronic states (96 atoms): 86 s on 8 vCPUs (AMD EPYC 9755).", "HSE06 single points in our DFT code, with a search for lower electronic states (96 atoms): 32 s on one H100."]}